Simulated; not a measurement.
{"material": "A monolayer of GeS, of SnS's type, at +1% biaxial strain", "series": ["A monolayer of GeS: the biaxial strain changes"], "method": "Plane-wave PAW DFT in VASP, with static nuclei and a dipole correction, for a free-standing layer. It's relaxed in r²SCAN+rVV10 at 600 eV and 10×10 k-points, and everything is relaxed again in each of r²SCAN, PBEsol and LDA. The strain is from each method's own relaxed lattice (positive is tensile), and is held. No larger cell was tried, so an antipolar or other form could lie lower. HSE06 gives single points on the r²SCAN+rVV10 structures, at 350 eV and 8×8 k-points. Levels are generalised Kohn–Sham ones, on the mesh and the lines of symmetry, or for HSE06 on its mesh and at the main method's edges and valleys. Spin–orbit coupling is left out unless it's named, and starts with spin were tried in r²SCAN+rVV10. The layer's type of structure is assumed, and it may never have been made in that form. The polar form is tested by shaking it and relaxing it again without symmetry, in one cell. A reversal is the same in every cell, on the polar form's lattice. Its path is a climbing-image elastic band without symmetry, by way of the lowest of several forms that lie midway between the polarities. Any other of those that lies under that band's top gets a band too, and the lowest top, to within 1%, is the barrier. It's tested for a lower way beside it, by its curvatures or, if it's a midway form, by a shake. HSE06's barrier is only the highest of its energies at the summits and wells of r²SCAN+rVV10's path, and not its own saddle's. Real layers switch by nuclei and moving walls, so the barrier gives no coercive field or Curie temperature. The FFT grids are set by hand, so that compared runs share them, and VASP warns wherever one is under its accurate size.", "definitions": "The layer has two puckered planes, in a rectangular cell of 4 atoms. Its polar shift is the metals' along x (armchair), against the chalcogens that they face across the layer. The polarisation is the dipole per area, from Berry phases on the straight way from no shift, and the effective charge is a metal's share of that dipole over the shift. The barrier is the top of the path over the polar form, with that form's lattice held.", "known_errors": ["Against measurements, r²SCAN+rVV10's mean absolute error, as a share of their mean, is 0.4% for lattice constants (16 values; 8% in changes between like cases, with 15 of 16 the right way; mark met); 21% for polar displacements in the types of NbOI₂ and CuInP₂S₆ (8 values, mostly too low; 33% in changes between like cases, with 5 of 5 the right way; mark missed); 5% for the metals' pairing in NbOI₂'s type (3 values, mostly too high; 16% in changes between like cases, with 3 of 3 the right way; mark met); and it's right on whether one cell is polar, antipolar or centred for 17 of 17 compounds (mark met). The marks are our own, and were set beforehand. Nearly all those measurements are of bulk crystals, and some at room temperature. They don't include the lattices of SnS, SnSe, GeS or GeSe, on which the methods differ far more.", "Polarisations and barriers weren't checked against measurements. In an early sample of these monolayers, r²SCAN+rVV10's barriers differ from the RPA's by 4.6% (4 cases, mostly above, and 8% at worst). A barrier depends steeply on the lattice. Repeats with other shakes and four times the search found no lower form, and moved the relaxed barriers by up to 0.2 meV a cell in SnS, GeSe and In₂Se₃, and 2.5 meV (0.9%) in CuInP₂S₆.", "In an early sample, Quantum ESPRESSO differs from VASP by 0.1% (2 cases, mostly below, and 0.8% at worst) in the polarisation, and 3.0% (2 cases, and 47% at worst) in the barrier. Each such percentage is the sum of the differences' sizes over the sum of the values'. A later case can differ by more than the sample's worst.", "Band edges and gaps weren't checked against measurements. These methods' gaps, HSE06's included, are usually under a free layer's quasiparticle gap."], "verdict": {"r²SCAN+rVV10": "The polar form is a local minimum.", "r²SCAN": "The polar form is a local minimum.", "PBEsol": "The polar form is a local minimum.", "LDA": "The polar form is a local minimum.", "methods_agree_on_whether_it_has_a_stable_polar_form": "yes"}, "form_relaxed_from_a_polar_start": {"r²SCAN+rVV10": {"lattice_A": [4.642, 3.57], "thickness_A": 2.59, "polar_shift_A": 0.716}, "r²SCAN": {"lattice_A": [4.737, 3.571], "thickness_A": 2.59, "polar_shift_A": 0.768}, "PBEsol": {"lattice_A": [4.072, 3.774], "thickness_A": 2.42, "polar_shift_A": 0.377}, "LDA": {"lattice_A": [4.004, 3.752], "thickness_A": 2.41, "polar_shift_A": 0.35}, "r²SCAN+rVV10_bonds_A": ["Ge: 1 S at 2.40, 2 S at 2.42, 2 S at 3.54"], "tension_along_x_and_y_N_per_m": {"r²SCAN+rVV10": [0.35, 0.69], "r²SCAN": [0.31, 0.66], "PBEsol": [0.49, 0.78], "LDA": [0.56, 0.85]}, "polarisation_pC_per_m": {"r²SCAN+rVV10": 542.0, "r²SCAN": 550.0, "PBEsol": 371.0, "LDA": 363.0, "HSE06": 539.0}, "effective_charge_e": {"r²SCAN+rVV10": 3.9, "r²SCAN": 3.8, "PBEsol": 4.7, "LDA": 4.9, "HSE06": 3.9}, "gap_eV": {"r²SCAN+rVV10": 2.036, "r²SCAN": 2.107, "PBEsol": 1.409, "PBEsol with spin–orbit coupling": 1.377, "LDA": 1.326, "HSE06": 2.466}, "valence_and_conduction_edges_against_the_vacuum_above_eV": {"r²SCAN+rVV10": [-5.358, -3.322], "r²SCAN": [-5.378, -3.271], "PBEsol": [-4.759, -3.35], "PBEsol with spin–orbit coupling": [-4.759, -3.382], "LDA": [-4.84, -3.514], "HSE06": [-5.578, -3.112]}, "their_places": {"r²SCAN+rVV10": ["Γ", "0.77 of the way from Γ to Y"], "PBEsol with spin–orbit coupling": ["0.75 of the way from Γ to X", "0.80 of the way from Γ to Y"], "HSE06": ["Γ", "0.77 of the way from Γ to Y"]}}, "other_forms'_energies_on_that_lattice_meV_per_cell": {"with no polar shift": {"r²SCAN+rVV10": 914.9, "r²SCAN": 1049.65, "PBEsol": 122.34, "LDA": 101.1, "HSE06": 868.07}, "with the shift turned along y": {"r²SCAN+rVV10": 879.8, "r²SCAN": 1000.3, "PBEsol": 108.6, "LDA": 86.95}, "with the cell's two metals shifted opposite ways": {"r²SCAN+rVV10": 247.92, "r²SCAN": 245.31, "PBEsol": 102.82, "LDA": 95.43}, "relaxed from a start with the two planes slid opposite ways, and the metals close together between the chalcogens": {"r²SCAN+rVV10": 45.23, "r²SCAN": 64.49, "PBEsol": 73.83, "LDA": 125.11}}, "reversal_with_the_lattice_held": {"barrier_meV_per_cell": {"r²SCAN+rVV10": 619.11, "r²SCAN": 698.79, "PBEsol": 106.92, "LDA": 86.95, "HSE06": 594.0}, "methods_agree_that_the_top_is_above_the_polar_form": "yes", "route": {"r²SCAN+rVV10": "By the form with the cell's two metals shifted opposite ways, with a top on each side of that.", "r²SCAN": "By the form with the cell's two metals shifted opposite ways, with a top on each side of that.", "PBEsol": "By the form with the cell's two metals shifted opposite ways, with a top on each side of that.", "LDA": "By the form with the shift turned along y, which is its top to within 0.5 meV."}, "r²SCAN+rVV10_path": {"note": "The second half is the first one's image.", "distance_over_all_atoms_A": [0.0, 0.23, 0.47, 0.72, 1.21, 1.57], "energy_meV_per_cell": [0.0, 113.7, 434.6, 619.1, 285.8, 247.9], "polar_shift_A": [0.72, 0.6, 0.44, 0.27, 0.02, 0.0], "bonds_at_the_top_A": ["Ge: 1 S at 2.32, 1 S at 2.64, 1 S at 2.77, 1 S at 3.14, 1 S at 3.24", "Ge: 1 S at 2.35, 2 S at 2.48, 2 S at 3.43"], "largest_force_left_at_the_top_eV_per_A": 0.011}}, "r²SCAN+rVV10_structure_relaxed_from_a_polar_start": {"cell_A": [[4.6419, 0.0, 0.0], [0.0, 3.5702, 0.0], [0.0, 0.0, 17.0]], "fractional_positions": {"Ge": "0.1226 0.0000 0.5763; 0.6226 0.5000 0.4237", "S": "0.4683 0.5000 0.5586; 0.9683 0.0000 0.4414"}}, "run_times": ["r²SCAN+rVV10 relaxation in VASP (4 atoms): 582 s on 32 vCPUs (AMD EPYC).", "r²SCAN+rVV10 relaxation in VASP, 8 runs (4 atoms): 236 to 1,050 s each on 16 vCPUs (AMD EPYC, Intel Xeon).", "r²SCAN+rVV10 single point and bands in VASP (4 atoms): 219 s on 32 vCPUs (Intel Xeon).", "r²SCAN+rVV10 elastic band in VASP (4 atoms): 2,135 s on 32 vCPUs (Intel Xeon).", "r²SCAN+rVV10 Berry phases in VASP (4 atoms): 498 s on 32 vCPUs (AMD EPYC).", "r²SCAN relaxation in VASP, 8 runs (4 atoms): 275 to 818 s each on 16 vCPUs (AMD EPYC, Intel Xeon).", "r²SCAN single point and bands in VASP (4 atoms): 135 s on 32 vCPUs (AMD EPYC).", "r²SCAN elastic band in VASP, 2 runs (4 atoms): 1,250 to 1,818 s each on 32 vCPUs (AMD EPYC).", "r²SCAN Berry phases in VASP (4 atoms): 399 s on 32 vCPUs (AMD EPYC).", "PBEsol relaxation in VASP, 6 runs (4 atoms): 167 to 556 s each on 8 vCPUs (AMD EPYC, Intel Xeon).", "PBEsol single point and bands in VASP (4 atoms): 121 s on 16 vCPUs (AMD EPYC).", "PBEsol single point and bands with spin–orbit coupling in VASP (4 atoms): 395 s on 32 vCPUs (AMD EPYC).", "PBEsol relaxation in VASP, 2 runs (4 atoms): 317 to 427 s each on 16 vCPUs (AMD EPYC).", "PBEsol elastic band in VASP (4 atoms): 1,248 s on 32 vCPUs (AMD EPYC).", "PBEsol Berry phases in VASP (4 atoms): 234 s on 16 vCPUs (Intel Xeon).", "LDA relaxation in VASP, 6 runs (4 atoms): 113 to 351 s each on 8 vCPUs (AMD EPYC, Intel Xeon).", "LDA single point and bands in VASP (4 atoms): 88 s on 16 vCPUs (AMD EPYC).", "LDA relaxation in VASP, 2 runs (4 atoms): 268 to 454 s each on 16 vCPUs (Intel Xeon).", "LDA elastic band in VASP (4 atoms): 513 s on 32 vCPUs (AMD EPYC).", "LDA Berry phases in VASP (4 atoms): 231 s on 16 vCPUs (AMD EPYC).", "HSE06 single point in VASP, 4 runs (4 atoms): 619 to 1,441 s each on 32 vCPUs (AMD EPYC).", "r²SCAN+rVV10 single points with spin in VASP, 2 runs (4 atoms): 631 to 809 s each on 16 vCPUs (AMD EPYC, Intel Xeon).", "HSE06 Berry phases in VASP (4 atoms): 1,447 s on 16 vCPUs (AMD EPYC)."]}